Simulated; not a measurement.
{"formula": "SrZnGa3", "space_group": "I-4m2", "property": "orbital make-up of the electronic states", "method": {"name": "r²SCAN, with Löwdin's projections of the states", "program": "our DFT code", "known_error": "In our tests on 61 crystals, our DFT code and VASP agreed within 0.05 eV on a centre and 1 point on a share nine times in ten, but another choice of orbitals often changes a share by 10 to 60% of itself, and typically moves a centre by 0.1 eV, or by 0.3 for an early metal's d and 0.7 for a metal's p."}, "notes": ["Our DFT code projects the states on free atoms' orbitals, made orthogonal by Löwdin's method, and our own script averages over energy, so counts and shares are approximate.", "A shell's centre is the mean energy of the middle 80% of its filled states, over all its element's atoms, and its marks are the means around their 10% and 90% points. Its count includes its share of the bonds, so a formally empty shell has one too.", "In our tests against measurement (in arXiv:1505.05245 and arXiv:2007.11150), r²SCAN put the d states of Zn and Cd 1.6 to 3.2 eV too high.", "Energies are from the Fermi level, and states are counted down to −17 eV. A shell may have gaps between its marks, so its centre is a mean and needn't be a level. Weight in a distant band can pull a mark far out, and the centre too.", "Densities of states are of both spins, and are converged to about 5%, except beside narrow peaks and in dips. Those at the Fermi level are averaged over about 0.1 eV, so beside a steep edge they take in its tail.", "The rest of the states lies in shells that aren't named, such as most elements' outer s, or in no orbital, as between the atoms. Most metals' empty p shells aren't projected on, so their neighbours' counts and shares take in part of that weight.", "The empty d shell of Sr is projected on for the shares, and not for the counts.", "The d shell of Sr is wide enough to take in part of the neighbours' states, so its weight at the Fermi level can be too high."], "structure": {"cell": {"a": 4.321, "c": 10.909}, "sites": [["Sr", "2a", 0, 0, 0], ["Zn", "2c", 0, 0.5, 0.25], ["Ga", "2d", 0, 0.5, 0.75], ["Ga", "4e", 0, 0, 0.3835]], "relaxed_in": "r²SCAN", "starting_structure": "a calculated one from the Alexandria database"}, "values": {"filled_shells": {"Zn 3d": {"electrons_per_atom": 10.0, "centre_eV": -7.55, "lower_mark_eV": -7.9, "upper_mark_eV": -7.2}, "Ga 4s": {"electrons_per_atom": 1.2, "centre_eV": -6.7, "lower_mark_eV": -9.5, "upper_mark_eV": -2.6}, "Ga 4p": {"electrons_per_atom": 2.6, "centre_eV": -3.02, "lower_mark_eV": -7.6, "upper_mark_eV": -0.7}}, "states_at_the_fermi_level_per_eV_per_atom": 0.24, "mean_states_per_eV_per_atom_in_ranges_from_the_fermi_level": {"−1.5 to 0 eV": 0.38, "−0.3 to 0 eV": 0.29, "0 to 0.3 eV": 0.22, "0 to 1.5 eV": 0.25}, "shares_at_the_fermi_level_percent": {"Ga 4p": 63, "Sr 4d": 21, "Ga 4s": 5, "Zn 3d": 1, "the rest": 10}, "states_at_the_fermi_level_per_eV_per_atom_of_its_element": {"Sr 4d": 0.25, "Zn 3d": 0.011, "Ga 4s": 0.022, "Ga 4p": 0.25}}, "ground_state": {"method": "r²SCAN", "program": "our DFT code", "energy_above_hull_meV_per_atom": 0, "magnetic_order": "none"}, "notes_on_the_results": {"notes": ["Within 1.5 eV of the Fermi level the density of states, per eV and atom and averaged over about 0.1 eV, is highest (0.56) at the lower end of that range. Within 1.5 eV of the Fermi level it is lowest (0.17) at +1.00 eV."]}, "run_times": {"this_property": ["Our DFT code, r²SCAN single point with density of states, 2 runs (5 atoms, 9×9×9 k-mesh, 16×16×16 k-mesh for the density of states): 52 to 54 s each on 4 vCPUs (AMD EPYC).", "Of these, the runs added for the analysis of the shells (methods run: r²SCAN) used 3.6 vCPU-minutes.", "Of these, the runs added for the analysis of the Fermi level (methods run: r²SCAN) used 3.5 vCPU-minutes.", "A calculation may also rest on runs that weren't added for it."]}}